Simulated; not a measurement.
{"formula": "Mg2Al", "space_group": "Cmcm", "property": "relaxed structure and formation energy", "method": {"name": "r²SCAN", "program": "dft", "known_error": "On alloys and other crystals with few anions or none in our tests, it missed measured formation enthalpies by 0.05 eV per atom and volumes by 1.5% on average. Its competing phases and elements may have used any of our builds. Put on one zero, their energies agreed within 0.13 meV per atom in nine of ten, but about one magnetic run in fifty ended in another state."}, "notes": ["A learned potential took the relaxation's first steps, and DFT finished it. No distortion of lower symmetry was looked for, except any that an order of spins or orbitals brings, so the crystal may be unstable against one.", "The hull is built from a list of measured and predicted phases of these elements, in the same method. Most of those were relaxed by a learned potential and then loosely by DFT, which in a few left the potential's cell as it was.", "The states at the Fermi level are averaged over about 0.1 eV.", "A label such as Mg1 counts that element's sites, in the structure's order.", "The formation energy is relative to hcp Mg and fcc Al."], "structure": {"cell": {"a": 3.099, "b": 15.744, "c": 4.924}, "sites": [["Mg", "4c", 0, 0.0553, 0.25], ["Mg", "4c", 0, 0.7244, 0.25], ["Al", "4c", 0, 0.3873, 0.25]], "relaxed_in": "r²SCAN", "before_relaxation": {"source": "a calculated one from the Open Quantum Materials Database", "space_group": "Cmcm", "cell": {"a": 3.11, "b": 15.78, "c": 4.98}, "sites": [["Mg", "4c", 0, 0.055, 0.25], ["Mg", "4c", 0, 0.7238, 0.25], ["Al", "4c", 0, 0.3875, 0.25]]}}, "values": {"formation_energy_eV_per_atom": 0.032, "energy_above_hull_meV_per_atom": 47, "cohesive_energy_eV_per_atom": 2.31, "band_gap_eV": 0.0, "states_at_fermi_level_per_eV_per_atom": 0.41, "unenhanced_sommerfeld_coefficient_mJ_per_K2_per_mol_of_atoms": 0.97, "density_g_per_cm3": 2.09, "volume_Å3_per_atom": 20.02, "magnetic_order": "none", "dimensions_of_bonding": 3, "is_polar": false, "nearest_neighbours_Å": {"Mg–Al": 3.0, "Mg–Mg": 3.02}, "neighbours": {"Mg1": "6 Mg (2 at 3.02, 2 at 3.08 and 2 at 3.10 Å) and 6 Al (4 at 3.05 and 2 at 3.06 Å) [anticuboctahedron]", "Mg2": "4 Al (2 at 3.00 and 2 at 3.03 Å) and 8 Mg (4 at 3.02, 2 at 3.08 and 2 at 3.10 Å) [anticuboctahedron]", "Al": "10 Mg at 3.00 to 3.06 Å and 2 Al at 3.10 Å [anticuboctahedron]"}, "lowest_mixture_of_other_formulas": [{"formula": "Mg3Al2", "space_group": "P4_132", "share_of_atoms": 0.833, "formation_energy_eV_per_atom": -0.018, "structure_is_from": "OQMD"}, {"formula": "Mg", "share_of_atoms": 0.167}], "energy_above_that_mixture_meV_per_atom": 47}, "notes_on_the_results": {"notes": ["Another structure of this formula, one built by analogy with a form of Mg₂In, in space group P-62m, lies 20 meV per atom below the crystal. That structure has a formation energy of 0.012 eV per atom and 20.3 Å³ per atom, and is listed with 9 atoms in its primitive cell. On its own mesh of k-points, that structure's gap is zero in r²SCAN.", "No lower state came from starting with parallel or opposed spins."]}, "run_times": {"relaxation_and_ground_state": ["The learned potential PET-MAD, first guess at the structure, which DFT may not use (6 atoms): 10 s on 4 vCPUs (AMD EPYC).", "r²SCAN single point, 6 runs (6 atoms): from 7 s (288 k-points, light settings) to 16 s (288 k-points, spin-polarised, light settings) on 4 vCPUs (Intel Xeon), summing to 72 s.", "r²SCAN single point, 4 runs (12 atoms, 144 k-points, spin-polarised, light settings): 6 to 22 s each on 16 vCPUs (Intel Xeon), summing to 48 s.", "r²SCAN relaxation (6 atoms, 336 k-points, 8 steps): 14 s on 4 vCPUs (Intel Xeon).", "r²SCAN relaxation (6 atoms, 864 k-points, 6 steps): 11 s on 16 vCPUs (Intel Xeon).", "r²SCAN single point with band energies (6 atoms, 360 k-points, bands at 291 k-points): 6 s on 16 vCPUs (Intel Xeon).", "Together these used 24 vCPU-minutes."]}}